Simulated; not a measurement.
{"step": "HI* + O* → OH* + I*", "face": "CoSi₂(111)", "about": "Part of a network of reactions for the thermal atomic layer deposition of CoSi2 on itself. The slab was cut from the crystal at rev-vdW-DF2's lattice (a = 5.349 Å), and is 10.7 Å thick, with its lowest 50% of atoms held and Si outermost. In rev-vdW-DF2 it had the lowest surface energy of 18 endings of 9 low-index faces that aren't polar, each in its smallest cell, at chemical potentials midway between those of the film's equilibria with its two neighbouring solids. In rev-vdW-DF2's tests of this slab with Cl, CO and an adatom, a finer k-mesh than the energies' moved an energy of adsorption by up to 0.02 eV (1.6%), a wider cell (where the site was the same) by 0.01 eV (1.2%), and more held layers by 0.09 eV (7.5%), where the percentages are of those energies' mean size.", "method": "Plane-wave PAW DFT in our DFT code. rev-vdW-DF2 made the structures and vibrations, from starts that learned potentials proposed, and r²SCAN+rVV10, optB88-vdW and RPBE are single points on those structures. optB88-vdW is close kin to rev-vdW-DF2, so their agreement shows little, and RPBE has no dispersion, so it binds large fragments too weakly. A star marks what is adsorbed. Each fragment is alone in its cell on a clean face, where a film that grows is crowded and rough. Energies are electronic, with no zero-point energy unless they say so. The slab is Co36Si72, with its lowest 54 atoms held, in a cell of 1.12 nm² by 27.5 Å, with a dipole correction. Its k-mesh is 2×2 shifted for structures and 3×3 shifted for energies, which are extrapolated from a Gaussian smearing of 0.2 eV. Each energy had a search for lower electronic states. rev-vdW-DF2's also tested for a magnet, and the other methods have spin only where it found one. Wavenumbers are with the slab held still, so by the reduced mass the stretch of a bond to one of its atoms is too low, by up to about half where that atom is much the lighter. Reactants and products are each at their lowest found, and apart, from runs that aren't among those timed here. Atoms count as bonded within 1.22 times the sum of their covalent radii plus 0.1 Å, and hollows of different stacking aren't told apart.", "search": "The learned potential PET-MAD began 18 scans and 40 guesses with the bonds half made, and refined the lowest, which it also tried at 24 other places. Another learned potential climbed from 32 copies of the lowest tops. DFT tried 3 of the lowest paths, and a lower one may exist. Moves between sites and conformers are taken to be faster than the step. One calculator jumped between all these structures, which is the likely cause of any warning on its trajectory's energy.", "known_errors": ["Against 15 barriers of small molecules on Ru, Rh, Ir and NiAl, derived from measurements (three are those of functionals that match molecular beams, one of them RPBE), the mean absolute error was 0.41 eV (46% of the mean size) in rev-vdW-DF2, 0.50 (55%) in r²SCAN+rVV10, 0.35 (39%) in optB88-vdW and 0.16 (18%) in RPBE. On average rev-vdW-DF2 put the 7 from the gas 0.56 eV (77%) too low, the 5 splittings on the surface 0.29 eV (31%) too low and the 3 recombinations 0.28 eV (22%) too high. In rev-vdW-DF2, 29 differences between them of over 0.2 eV (0.87 on average) were 58% off, and 86% had the right sign. So rev-vdW-DF2 missed our pass mark (0.2 eV and 25%, with differences under 50% off and 85% right in sign). RPBE met it. Trends between faces are barely tested. No measured case had a halogen, a precursor or a large ligand, or was on Mo or a silicide.", "A random 162 steps were searched again on PET-MAD alone, about three times as hard and from another seed. In rev-vdW-DF2 its top was over 0.1 eV lower (about 14% of a typical barrier) in 24, and that much higher in 11. Only 10 of the lower ones were converged saddles that lead to the products, and those were at most 0.5 eV lower.", "As a test of the program alone, VASP made r²SCAN+rVV10 single points on the same structures for 1099 steps of smaller fragments without spin. Its barriers differed from our DFT code's by a mean 0.004 eV (0.6% of their mean size), and by at most 0.03."], "outcome": "The top is a saddle that was converged on DFT's forces, with a negative curvature along its mode. DFT relaxations from its two sides gave the structures before and after it. Those could stop at 0.05 eV/Å, so either may be a shelf and no true minimum.", "top_above_the_reactants_eV": {"rev-vdW-DF2": 0.06, "r²SCAN+rVV10": 0.03, "optB88-vdW": 0.06, "RPBE": 0.02, "range": "0.04 eV, of values near zero (0.03 eV without RPBE)"}, "reaction_energy_eV": {"rev-vdW-DF2": -1.67, "r²SCAN+rVV10": -1.96, "optB88-vdW": -1.56, "RPBE": -1.56, "range": "0.40 eV, 24% of their mean size (0.40 eV without RPBE)", "signs": "agree"}, "rates": {"about": "By transition-state theory, at kT/h over the highest in free energy of the top and the two sides, with no tunnelling, diffusion or count of equivalent paths. Where two fragments meet, a constant is per site, and is to be multiplied by both coverages. The adsorbate's atoms vibrate harmonically on a rigid slab, with imaginary modes and those under 50 cm⁻¹ raised to that, which understates the entropy of what is loosely bound.", "°C": [200, 300, 400], "forward": {"rev-vdW-DF2_zero_point_change_to_the_top_eV": -0.02, "rev-vdW-DF2_prefactor_over_the_top_at_300_°C_per_s": "6.9e+12", "log10_rate_constant_per_s": {"rev-vdW-DF2": [12.4, 12.5, 12.6], "r²SCAN+rVV10": [12.7, 12.8, 12.8], "optB88-vdW": [12.4, 12.5, 12.6], "RPBE": [12.8, 12.8, 12.9], "range": [0.4, 0.3, 0.3], "range_without_RPBE": [0.3, 0.3, 0.2]}}, "backward": {"rev-vdW-DF2_zero_point_change_to_the_top_eV": -0.12, "rev-vdW-DF2_prefactor_over_the_top_at_300_°C_per_s": "4.1e+12", "log10_rate_constant_per_s": {"rev-vdW-DF2": [-4.4, -1.4, 0.7], "r²SCAN+rVV10": [-7.3, -3.8, -1.3], "optB88-vdW": [-3.3, -0.5, 1.4], "RPBE": [-2.9, -0.2, 1.7], "range": [4.4, 3.6, 3.0], "range_without_RPBE": [4.0, 3.3, 2.7]}}}, "in_rev-vdW-DF2": {"apart": {"HI*": "no bond to the slab", "O*": "O to 1 Co and 1 Si", "I*": "I to 1 Co and 1 Si", "OH*": "O to 1 Si"}, "along_the_path": {"before": {"eV_against_the_top_on_the_structures_mesh": -0.02, "parting_I1–H2_Å": 1.66, "forming_H2–O3_Å": 3.44, "bonded": "O to 1 Co and 1 Si"}, "top": {"eV_against_the_top_on_the_structures_mesh": 0.0, "parting_I1–H2_Å": 1.64, "forming_H2–O3_Å": 2.85, "bonded": "O to 1 Co and 1 Si"}, "after": {"eV_against_the_top_on_the_structures_mesh": -1.79, "parting_I1–H2_Å": 2.71, "forming_H2–O3_Å": 0.99, "bonded": "I to 1 Co and 1 Si; O to 1 Co and 1 Si"}}, "at_the_top": {"bonds_to_the_slab_Å": {"O3–Si(s)": [1.62], "O3–Co(s)": [1.97]}, "own_bonds_Å": {"I1–H2": 1.64}, "bader_charge_e": -1.34, "bader_charges_e": {"I1": 0.04, "H2": -0.04, "O3": -1.33}, "work_function_eV": {"clean": 5.15, "with_it": 5.35}, "d_band_centre_of_the_bonded_atoms_when_clean_eV": -1.26, "largest_move_of_a_slab_atom_Å": 0.19, "wavenumbers_cm-1": "199i 7i 11 30 172 191 334 713 2097", "structure_Å": "I1 0.00 0.00 3.54; H2 0.51 0.93 2.29; O3 1.22 3.44 1.14; Co(s) 2.14 3.99 -0.51; Si(s) 0.10 2.83 0.14"}}, "run_times": ["a search for a fragment's poses with the learned potential PET-MAD (110 atoms): 300 s on 16 vCPUs (AMD EPYC).", "a search for a step's saddles with the learned potential PET-MAD (111 atoms): 3,000 s on 16 vCPUs (AMD EPYC).", "rev-vdW-DF2 search for a saddle and its ends in our DFT code, with the learned potential PET-MAD choosing the steps, 2 runs (111 atoms): 256 to 1,277 s each on 16 vCPUs (AMD EPYC).", "rev-vdW-DF2 relaxation of a slab in our DFT code (108 atoms): 32 s on 16 vCPUs (AMD EPYC).", "rev-vdW-DF2 single point on a slab in our DFT code, with a search for lower electronic states, 3 runs (108 to 111 atoms): 19 to 494 s each on 16 vCPUs (AMD EPYC).", "r²SCAN+rVV10 single point on a slab in our DFT code, with a search for lower electronic states, 2 runs (108 to 111 atoms): 115 to 237 s each on 16 vCPUs (AMD EPYC, Intel Xeon).", "optB88-vdW single point on a slab in our DFT code, with a search for lower electronic states, 2 runs (108 to 111 atoms): 44 to 45 s each on 16 vCPUs (AMD EPYC).", "RPBE single point on a slab in our DFT code, with a search for lower electronic states, 2 runs (108 to 111 atoms): 34 to 56 s each on 16 vCPUs (AMD EPYC).", "searches for saddles and their ends with a learned potential, and not DFT (111 atoms): 21 s on one shared H100.", "rev-vdW-DF2 force constants of an adsorbate by finite differences in our DFT code (111 atoms): 256 s on 16 vCPUs (AMD EPYC)."]}